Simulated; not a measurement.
{"film": "amorphous In–Ga oxide (In:Ga = 1:5)", "defect": "one added H", "method": "Plane-wave PAW DFT in VASP 6.6.1, with the potentials In_d, Ga_d_GW, Zn, O and H, at 450 eV, in a periodic amorphous cell of about 72 metal atoms, made self-consistent at the one k-point (¼, ¼, ¼). Each run begins with a rough one in PBEsol, which in a charged cell gives a BRMIX warning, as it starts from neutral atoms. Every run is a single point at a structure that r²SCAN relaxed in our DFT code, in a cell that a learned potential had quenched. A defect's structure is a minimum from a search about one site. It needn't be the lowest there, nor its charge the stable one. The cell has one defect for about 100 O, and a uniform background cancels any charge. Its O are matched to the perfect film's by the least movement, which also names any vacant site, and a distance from the defect is from the nearest of that site and its H. r²SCAN and LAK are meta-GGAs, and HSE06 is a screened hybrid. A quadrupole coupling, as NMR sees it, is C_Q = eQV_zz/h, where V_zz is the largest principal value in size of the electric field gradient at the nucleus, with the atoms at rest and no spin. η is that tensor's asymmetry, from 0 to 1, and near 1 the sign of C_Q means little. Q is 2.85783 for ²H, −25.58 for ¹⁷O, 772 for ¹¹⁵In, 107 for ⁷¹Ga and 122 for ⁶⁷Zn, in mb (Pyykkö, Mol. Phys. 116, 1328, 2018), the last good to 8%. The cores are frozen, so their polarisation is left out. The atoms described are any H, any hydroxyl's O, the nearest metal to any H on metal and, where electrons are trapped, the nearby metal or pair of metals whose spheres gain most s electrons in r²SCAN. Beside an H, those must also match the metals that hold the electrons in our DFT code. If that leaves no O or no metal, the most changed one is added, which is that within 4 Å whose 1s level the defect moves most, up or down. In, Ga and Zn count as bonded to O within 2.65, 2.35 and 2.5 Å, and to H within 2.45, 2.2 and 2.25, and H to O within 1.3.", "film's_making": "The film is modelled by 8 cubic, periodic and stoichiometric cells of 180 atoms, with no surface and no hydrogen of their own. A learned potential cooled each from a melt, at 10 K/ps from 1,900 to 700 K, at no pressure. r²SCAN relaxed the cells to zero pressure, though a cube keeps a shear stress of about 1 GPa, and aged them: it put a vacancy (neutral, and +2) or a proton at each O, or a hydride beside each metal atom, relaxed, undid that and relaxed again, and kept any form that was over 0.04 eV lower with no O–O or metal–metal bond. A wider search can still find lower ones. A sputtered or ALD film isn't made so, and its structure may differ.", "known_errors": "Against PySCF's r²SCAN with all electrons in 11 small molecules, the gradients at In, Ga and Zn were on average 10 to 12% too small with the usual potentials, and 2 to 4% with semicore ones, which free the next s and p shells. With either they were about 4% too small at O, and 3% too large at H. In four cells of amorphous InGaZnO₄, semicore potentials raised In's by 10%, Ga's by 9% and Zn's by 4%. No value here is corrected for that. In five defects' cells with the usual potentials, a cutoff of 600 eV or four k-points moved an element's in r²SCAN by under 1% on average. No larger cell was tried, and no second code has repeated a film.", "lab_check": "Against seven measured couplings of Zn, Ga and O in crystalline oxides and hydroxides, r²SCAN's median miss was 20%, which misses our bar of 15%, LAK's 20% and HSE06's 18%. r²SCAN's were 20 to 26% too small at three Ga, 43% at the one Zn, and up to 17% too large at three O. With semicore potentials, which we tried afterwards, its median miss was 18%. We found none at In or H, or in a film.", "series": "Quadrupole couplings: added H atoms in amorphous In–Ga oxide (In:Ga = 1:5)", "cell": {"name": "cell 3, site 151", "atoms_with_no_defect": "In12 Ga60 O108", "side_Å": 13.06, "film's_density_g/cm³": 5.5}, "charge": "+1", "hydrogen_is": "a hydroxyl", "atoms_within_4_Å_of_the_defect_or_described_below,_by_their_numbers_in_this_cell,_xyz_in_Å": "H 180: 0.00 0.00 0.00; O 158: -0.31 -0.81 0.47; O 155: 0.22 1.62 -0.51; Ga 17: -1.45 -1.35 -0.86; Ga 33: 1.84 1.69 0.46; In 2: -0.23 -0.22 2.54; O 74: -0.26 -1.36 -2.29; O 134: -2.25 0.15 -1.56; O 138: 1.73 0.75 2.00; Ga 15: -1.20 2.48 0.45; O 172: -1.44 1.43 1.97; O 151: 2.97 0.40 -0.25; Ga 53: 2.62 -0.87 1.23; Ga 27: 0.59 2.32 -2.25; O 166: 1.28 -1.77 2.45; O 163: 2.36 -2.44 0.30; O 93: -2.53 -2.78 -0.57; O 137: -2.86 2.59 -0.33; Ga 35: 1.08 -3.41 1.51; Ga 63: 0.48 -2.99 -2.47; O 154: -0.67 1.78 -3.44", "nuclei": [{"nucleus": "²H of atom 180", "is": "a hydroxyl's H", "neighbours_(and_how_many_O_each_metal_has)": "nearest O at 0.987 and 1.71 Å; its O has Ga at 1.84 Å (4 O), In at 2.15 Å (6 O)", "C_Q_MHz": {"r²SCAN": 0.223, "LAK": 0.221, "HSE06": 0.224}, "η": {"r²SCAN": 0.14, "LAK": 0.15, "HSE06": 0.14}}, {"nucleus": "¹⁷O of atom 158", "is": "a hydroxyl's O", "neighbours_(and_how_many_O_each_metal_has)": "Ga at 1.84 Å (4 O), In at 2.15 Å (6 O); H at 0.987 Å", "from_the_defect_Å": 0.99, "in_the_perfect_film": "Ga at 1.78 Å (4 O), Ga at 1.98 Å (5 O), In at 2.11 Å (6 O)", "moved_from_there_Å": 0.73, "in_the_perfect_film_in_r²SCAN": {"C_Q_MHz": 5.7, "η": 0.14}, "C_Q_MHz": {"r²SCAN": 6.07, "LAK": 5.88, "HSE06": 6.24}, "η": {"r²SCAN": 0.7, "LAK": 0.85, "HSE06": 0.65}}, {"nucleus": "⁷¹Ga of atom 17", "is": "the most changed metal within 4 Å", "neighbours": "O at 1.81, 1.83, 1.84 and 1.86 Å; nearest metal Ga at 3.01 Å", "from_the_defect_Å": 2.16, "in_the_perfect_film": "O at 1.78, 1.84, 1.87 and 1.87 Å; nearest metal Ga at 3.00 Å", "moved_from_there_Å": 0.17, "in_the_perfect_film_in_r²SCAN": {"C_Q_MHz": -19.3, "η": 0.96}, "C_Q_MHz": {"r²SCAN": -12.8, "LAK": -13.1, "HSE06": -13.6}, "η": {"r²SCAN": 0.74, "LAK": 0.74, "HSE06": 0.75}}], "other_atoms_within_4_Å": {"columns": "the atom (and its neighbours), its distance from the defect in Å, C_Q in MHz in the perfect film in r²SCAN, the same here in r²SCAN, LAK and HSE06, and η here in r²SCAN", "rows": ["O 155 (Ga3) 1.71 5.38 4.49 4.31 4.59 0.37", "Ga 33 (4 O) 2.54 -16.7 -20.0 -20.0 -20.8 0.22", "In 2 (6 O) 2.56 -71 67 65 70 0.68", "O 74 (InGa2) 2.67 4.44 4.46 4.14 4.65 0.55", "O 134 (InGa2) 2.74 5.43 5.41 5.16 5.56 0.20", "O 138 (InGa2) 2.75 -1.61 -1.58 -1.51 -1.60 0.53", "Ga 15 (4 O) 2.79 10.5 12.9 12.8 13.3 0.93", "O 172 (InGa2) 2.83 5.50 5.49 5.04 5.76 0.41", "O 151 (Ga3) 3.01 4.25 4.30 4.03 4.42 0.21", "Ga 53 (5 O) 3.02 -14.8 -13.7 -13.8 -14.2 0.37", "Ga 27 (4 O) 3.28 -17.5 -19.3 -19.3 -20.0 0.62", "O 166 (In2Ga2) 3.28 -3.03 -2.49 -2.37 -2.55 0.23", "O 163 (Ga3) 3.41 4.99 4.68 4.30 4.92 0.57", "O 93 (InGa2) 3.80 6.31 6.85 6.54 6.99 0.28", "O 137 (Ga3) 3.88 4.71 4.87 4.55 5.02 0.42", "Ga 35 (5 O) 3.88 21.8 24.8 24.9 25.4 0.57", "Ga 63 (4 O) 3.91 -23.0 -22.1 -22.1 -23.1 0.75", "O 154 (InGa2) 3.93 5.39 5.35 4.96 5.61 0.35"]}, "run_times": ["r²SCAN ground state, with core levels and field gradients, in VASP, 2 runs (180 to 181 atoms): 642 to 717 s each on 16 vCPUs (AMD EPYC, Intel Xeon).", "LAK ground state, with core levels and field gradients, in VASP (181 atoms): 741 s on 16 vCPUs (AMD EPYC).", "HSE06 ground state, with core levels and field gradients, in VASP (181 atoms): 3,754 s on 16 vCPUs (AMD EPYC)."]}